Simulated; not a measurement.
{"formula": "SrCuZn(PO4)2", "space_group": "P-1", "property": "band gap", "method": {"name": "HSE06, without phonons or spin–orbit coupling", "program": "dft", "known_error": "In our tests on nine magnetic oxides of copper, HSE06's gap was always wider than the measured one, by 1.4 eV on average."}, "notes": ["Excitations within a partly filled d shell can absorb light far below this gap.", "Coordinates of k are in the reciprocal axes of the conventional cell.", "The remaining notes are on the crystal's structure and ground state.", "r²SCAN can choose the wrong magnetic order, or give one to a crystal that really has none."], "caution": "The crystal's structure or ground state is in some doubt; see the notes after the results.", "structure": {"cell": {"a": 5.56, "b": 6.684, "c": 9.126, "alpha": 109.11, "beta": 102.11, "gamma": 99.53}, "sites": [["Sr", "2i", 0.2443, 0.2004, 0.4402], ["Cu", "2i", 0.1368, 0.8496, 0.0446], ["Zn", "2i", 0.4988, 0.405, 0.1408], ["P", "2i", 0.1045, 0.5758, 0.2603], ["P", "2i", 0.3413, 0.0248, 0.7981], ["O", "2i", 0.1209, 0.9307, 0.8552], ["O", "2i", 0.1261, 0.4069, 0.0998], ["O", "2i", 0.1499, 0.8013, 0.2476], ["O", "2i", 0.1569, 0.481, 0.7095], ["O", "2i", 0.2436, 0.9877, 0.6214], ["O", "2i", 0.318, 0.5635, 0.3911], ["O", "2i", 0.4439, 0.0984, 0.1762], ["O", "2i", 0.4609, 0.2707, 0.9054]], "relaxed_in": "r²SCAN", "starting_structure": "a calculated one from the Materials Project"}, "values": {"band_gap_eV": 4.25, "gap_type": "indirect, but nearly direct", "valence_top_at": "zone-boundary point k = (0, 0, 0.5)", "conduction_bottom_at": "zone-boundary point k = (0, 0.5, 0)", "least_direct_gap_eV": 4.27, "least_direct_gap_at": "zone-boundary point k = (0, 0.5, 0)", "sizes_of_the_largest_moments_within_atomic_spheres_μB": {"Cu": 0.78}}, "ground_state": {"method": "r²SCAN", "program": "dft", "energy_above_hull_meV_per_atom": 14, "band_gap_eV": 1.64, "magnetic_order": "antiferromagnetic", "kind_of_order_is_decided_in_this_method": false}, "notes_on_the_results": {"notes": ["The remaining notes are on the crystal's structure and ground state.", "The magnetic order is undecided, since the lowest states are too close to rank with confidence.", "The gap depends on the order: in r²SCAN and on the same k-points, another state, with a net moment of 1.0 μB per formula unit, has a gap that is 0.10 eV narrower."]}, "run_times": {"this_property": ["HSE06 single point with band energies (26 atoms, 36 k-points, bands at 10 k-points, spin-polarised): 3.1 min on 16 vCPUs (AMD EPYC)."]}}